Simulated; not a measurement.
{"material": "amorphous Sb₁₃As₆Ge₆Se₇₅", "nominal_atomic_percent": {"As": 6.0, "Ge": 6.0, "Sb": 13.0, "Se": 75.0}, "how_its_cells_were_made": "A learned potential (a NEP) cooled 6 melts of about 100 atoms (starting temperature 1200 K) at 0.7 K/ps, under 0.3 GPa, and another, PET-MAD, annealed them. VASP, in r²SCAN+rVV10 without spin, then relaxed each glass's atoms and volume at 0 K. The melts were cooled under a load, which was chosen to bring six trial glasses near their measured densities. So fast a quench leaves more disorder than a real glass has, and the composition may really crystallise or unmix.", "cell": "Number 6 of 6. One cell's values scatter about the glass's.", "atoms_in_the_cell": {"As": 6, "Ge": 6, "Sb": 14, "Se": 77}, "structure": {"method": "A learned potential's quench, last relaxed in r²SCAN+rVV10 by our DFT code.", "cubic_cell_side_angstrom": 14.533, "positions_angstrom": {"As": [[0.49, 13.25, 11.9], [5.79, 10.07, 0.75], [11.41, 10.16, 2.85], [6.05, 4.66, 11.55], [12.82, 8.65, 13.12], [7.23, 2.02, 9.8]], "Ge": [[2.18, 9.82, 7.28], [2.68, 6.83, 6.9], [9.7, 0.54, 7.34], [8.02, 9.36, 8.45], [12.11, 5.54, 11.81], [3.11, 13.21, 8.24]], "Sb": [[6.94, 0.17, 5.38], [11.15, 7.26, 7.85], [0.22, 0.99, 1.74], [6.16, 13.07, 9.57], [4.6, 3.61, 2.96], [8.43, 12.86, 12.96], [14.06, 12.41, 7.35], [12.23, 3.94, 5.85], [12.2, 1.9, 9.24], [3.17, 7.43, 13.78], [11.77, 13.83, 13.9], [9.2, 7.22, 1.93], [1.65, 4.36, 12.6], [7.16, 7.25, 13.06]], "Se": [[9.2, 12.05, 10.56], [11.8, 3.25, 11.83], [2.15, 12.52, 0.73], [13.2, 11.8, 11.15], [9.86, 0.72, 9.71], [10.16, 9.76, 7.59], [6.18, 12.42, 1.19], [2.43, 0.33, 0.5], [10.48, 11.62, 14.2], [12.43, 6.49, 13.97], [3.29, 2.3, 12.44], [0.76, 5.44, 7.26], [10.93, 12.12, 4.17], [2.83, 9.13, 1.47], [11.4, 0.4, 1.71], [3.29, 8.27, 8.7], [8.3, 3.52, 11.27], [4.78, 8.83, 12.01], [0.12, 8.22, 11.61], [7.77, 10.13, 10.72], [4.41, 2.38, 5.3], [5.43, 12.21, 3.42], [0.52, 9.09, 1.07], [3.08, 11.8, 6.3], [13.97, 7.86, 2.75], [4.61, 5.81, 5.98], [10.83, 8.92, 11.77], [7.4, 7.06, 8.63], [10.19, 6.76, 10.97], [8.21, 2.21, 6.51], [6.21, 10.5, 7.4], [14.03, 6.21, 10.52], [8.07, 4.97, 0.15], [1.43, 3.21, 7.26], [13.7, 0.7, 12.31], [3.48, 0.36, 4.53], [8.58, 13.1, 6.7], [10.21, 3.99, 0.52], [12.04, 6.51, 5.45], [0.35, 2.75, 10.73], [6.07, 9.25, 5.41], [8.6, 0.01, 3.34], [0.81, 2.59, 3.66], [9.69, 0.58, 13.04], [13.32, 9.61, 4.19], [7.21, 10.6, 3.9], [8.89, 6.32, 6.98], [2.67, 4.92, 0.84], [11.13, 4.04, 8.21], [5.02, 10.86, 13.16], [1.86, 8.46, 5.37], [7.63, 1.37, 1.67], [4.87, 0.24, 7.99], [8.04, 9.31, 0.06], [6.36, 0.3, 11.5], [3.78, 12.05, 10.17], [5.37, 1.05, 1.66], [9.76, 8.79, 3.97], [2.33, 2.76, 9.4], [0.15, 12.11, 14.06], [5.43, 6.64, 0.36], [10.11, 3.43, 4.29], [0.31, 10.3, 8.61], [11.95, 0.72, 6.66], [0.44, 4.78, 1.6], [3.37, 5.85, 11.39], [12.57, 13.47, 3.15], [7.29, 6.55, 3.59], [5.35, 3.62, 9.54], [10.96, 4.93, 2.58], [1.19, 0.61, 4.96], [1.0, 14.2, 8.55], [3.62, 5.88, 3.81], [12.34, 12.9, 9.26], [14.07, 3.08, 0.24], [7.15, 4.24, 3.47], [5.25, 3.15, 13.32]]}}, "density": {"method": "The volume that VASP's r²SCAN+rVV10 gave after the learned potential's quench.", "known_error": "It was about 4% under the measured density in 32 chalcogenide glasses and films.", "g_per_cm3": 4.69}, "thermal_conductivity": {"method": "Calculated by the harmonic theory of Allen and Feldman, in r²SCAN+rVV10 without spin, by our plane-wave PAW DFT code. That relaxed the cell's atoms again at its volume, to 0.003 eV/Å, and found its force constants by perturbation theory, at 300 eV and Γ. They were interpolated to 4×4×4 wavevectors. The long-ranged forces of the Born charges are left out in this cell, where the filled and empty levels at that k-point, which may be a defect's, lie within 0.5 eV, and the levels there are smeared by 0.05 eV. A mode's diffusivity sums its couplings to the others by the heat flux, and we gave that sum's delta function a Gaussian's standard deviation of 0.34 meV, which is four spacings of the lower half of the modes. The modes have Bose–Einstein statistics, and the structure is frozen at every temperature. Anharmonicity, the long free paths of sound waves, any electrons' heat and a film's interfaces are left out.", "known_error": "It usually reads low, and it failed its check on changes. For about 35 chalcogenide glasses and films at room temperature, it gave a median of about 0.75 of the measured value, and 0.6 to 1.15 for eight in ten. Most bulk selenides read about 0.7, as did Ge₂Sb₂Te₅, the best-measured film, while one laboratory's films and two Te-rich glasses mostly read high. It followed the changes among bulk Ge–Ga–Se glasses, but among like tellurides it did worse than assuming none. Other temperatures are unchecked, and many such glasses soften or crystallise below 600 K.", "at_300_k_w_per_m_k": 0.138, "along_x_y_and_z_at_300_k_w_per_m_k": [0.139, 0.151, 0.124], "by_temperature_w_per_m_k": {"100 K": 0.129, "150 K": 0.134, "200 K": 0.136, "250 K": 0.137, "300 K": 0.138, "400 K": 0.139, "500 K": 0.139, "600 K": 0.139}}, "run_times": ["r²SCAN+rVV10 relaxation, perturbation theory and Allen–Feldman sums in our DFT code (103 atoms): 1,435 s on 16 vCPUs (AMD EPYC)."]}